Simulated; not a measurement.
{"formula": "TlCaFe2Br8", "space_group": "P1", "property": "magnetic ground state among collinear orders", "method": {"name": "r²SCAN+U+rVV10 (U = 2.5 eV on Fe)", "program": "dft", "known_error": "On oxides and halides with a U in our tests, it told rightly whether a magnet has a net moment or is an antiferromagnet in 158 of 184, missed measured ordered moments by 0.3 μB on average, and gave an order to 10 of 11 that really have none. Its competing phases and elements may have used any of our builds. Put on one zero, their energies agreed within 0.13 meV per atom in nine of ten, but about one magnetic run in fifty ended in another state."}, "notes": ["The moments are spins alone, and a site's is that within a sphere whose radius is about 0.4 of its atom's shortest bond.", "A label such as Fe2 counts that element's sites, in the structure's order.", "The values with spin–orbit coupling rest on a further run, with no atom moved and the spins started along c. All the others leave it out.", "In our tests on five chlorides and bromides, the gap in r²SCAN with a U was up to 1.5 eV too narrow.", "With a U, an order of the d orbitals can distort a crystal far more than it really does."], "caution": "Some of these results are doubtful; see the notes after them.", "structure": {"cell": {"a": 6.71, "b": 6.773, "c": 9.734, "alpha": 90.14, "beta": 91.73, "gamma": 119.04}, "sites": [["Tl", "1a", 0, 0, 0], ["Ca", "1a", 0.0979, 0.0597, 0.4421], ["Fe", "1a", 0.4084, 0.713, 0.1897], ["Fe", "1a", 0.7792, 0.401, 0.7037], ["Br", "1a", 0.0601, 0.7038, 0.2718], ["Br", "1a", 0.1162, 0.409, 0.6289], ["Br", "1a", 0.415, 0.3688, 0.2612], ["Br", "1a", 0.4527, 0.7507, 0.9455], ["Br", "1a", 0.4541, 0.0639, 0.6249], ["Br", "1a", 0.7501, 0.0649, 0.2754], ["Br", "1a", 0.7675, 0.7297, 0.6307], ["Br", "1a", 0.7889, 0.4035, 0.9419]], "relaxed_in": "r²SCAN+U+rVV10 (U = 2.5 eV on Fe)", "starting_structure": "a calculated one from the Alexandria database"}, "values": {"magnetic_order": "antiferromagnetic", "kind_of_order_is_decided_in_this_method": true, "net_moment_μB_per_formula_unit": 0.0, "site_moments_μB": {"Fe2": [3.87, -3.87], "Fe1": [3.52, -3.52], "Br8": [0.17, -0.17], "Br4": [0.05, -0.05], "Br2": [0.12, -0.12], "Br5": [0.12, -0.12], "Br7": [0.12, -0.12], "Br3": [0.03, -0.03]}, "with_spin_orbit": {"sizes_of_spin_moments_μB": {"Fe": {"from": 3.52, "to": 3.87}, "Br": {"from": 0.03, "to": 0.17}}}, "without_it_on_the_same_k_points": {"sizes_of_spin_moments_μB": {"Fe": {"from": 3.52, "to": 3.87}, "Br": {"from": 0.03, "to": 0.17}}}, "list_of_orders": [{"order": "the ground state's order (spins opposed in none of the Fe1–Fe2 pairs at 5.89 Å, none at 6.23 Å, 1/3 at 6.32 Å and all at 6.39 Å)", "energy_meV_per_magnetic_atom": -1.8}, {"order": "spins opposed in none of the Fe1–Fe2 pairs at 5.89 Å, none at 6.23 Å, all at 6.32 Å and none at 6.39 Å", "energy_meV_per_magnetic_atom": -1.7}, {"order": "spins opposed in all of the Fe1–Fe2 pairs at 5.89 Å, none at 6.23 Å, 2/3 at 6.32 Å and none at 6.39 Å", "energy_meV_per_magnetic_atom": -1.4}, {"order": "spins opposed in all of the Fe1–Fe2 pairs at 5.89 Å, none at 6.23 Å, 2/3 at 6.32 Å and all at 6.39 Å", "energy_meV_per_magnetic_atom": -1.3}, {"order": "parallel spins", "energy_meV_per_magnetic_atom": 0}]}, "ground_state": {"method": "r²SCAN+U+rVV10", "program": "dft", "energy_above_hull_meV_per_atom": 69}, "notes_on_the_results": {"notes": ["By their coarse meshes of k-points, the list's energies can be several meV off.", "The crystal's relaxation moved far from the starting structure.", "The crystal's relaxation began in space group P-3 with 12 atoms in the primitive cell, and didn't keep that symmetry.", "Spins are parallel out to 6.23 Å, and opposed in 1/3 of the Fe1–Fe2 pairs at 6.32 Å and in all at 6.39 Å. The spins form (010) layers 1.9 to 4.1 Å apart, two up and two down.", "This is the lowest state found from 32 collinear starts. The list's distances and energies, per Fe, are from rougher runs with fewer k-points, on one structure close to the final one. With the two compared states relaxed and with the full k-points, this state lies 1.7 meV per Fe below parallel spins. The list leaves out further states.", "Parallel spins end 118 meV per Fe lower from a later start than from their first one, which may come from another structure, other moments or another filling of the orbitals.", "The electrons with a U may settle in several states, and this is the lowest that a search found in this cell. The orbitals with a U have less symmetry than the starting structure, and the atoms were free to follow."]}}